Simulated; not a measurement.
{"formula": "Ba5(BO3)3Cl", "space_group": "C222_1", "property": "Raman spectrum", "method": {"name": "harmonic modes at Γ, from force constants, Born charges and Raman tensors by perturbation theory in r²SCAN, with Placzek's formula for a powder's areas at 532 nm and 300 K, off resonance", "program": "The DFT code, with our own scripts for the modes, their symmetries and their areas", "known_error": "In our tests on 40 insulators, half of 110 measured Raman lines were met within 1.4%, and nine in ten within 7%; the line of largest area was the one that is measured strongest in 8 of 10 crystals (whose spectra we took from memory), and no efficiency was set against a measured one."}, "notes": ["Strongest means of largest area. Widths aren't calculated, and a narrow line may stand taller.", "Only a few kinds of bond are examined in naming a mode's motion, so it may also stretch others.", "Stability away from Γ wasn't calculated.", "The remaining notes are on the crystal's structure and ground state.", "The gap in r²SCAN is typically 20 to 30% too narrow, by our tests."], "caution": "Some of these results are doubtful; see the notes after them.", "structure": {"cell": {"a": 10.491, "b": 14.918, "c": 7.914}, "sites": [["Ba", "4a", 0.2392, 0, 0], ["Ba", "4b", 0, 0.3631, 0.25], ["Ba", "4b", 0, 0.6411, 0.25], ["Ba", "8c", 0.1349, 0.1297, 0.5575], ["B", "4a", 0.6267, 0, 0], ["B", "8c", 0.1945, 0.2095, 0.9692], ["O", "4a", 0.4938, 0, 0], ["O", "8c", 0.1208, 0.1492, 0.8804], ["O", "8c", 0.1433, 0.2917, 0.0142], ["O", "8c", 0.1796, 0.3117, 0.5098], ["O", "8c", 0.1901, 0.4992, 0.8471], ["Cl", "4b", 0, 0.0471, 0.25]], "relaxed_in": "r²SCAN", "starting_structure": "a calculated one from the Materials Project"}, "values": {"lines_allowed_by_symmetry": 105, "strongest_line_cm-1": 245, "strongest_line_percent_of_area": 13, "strongest_line_efficiency_1e-9_per_cm_per_sr": 17, "total_efficiency_1e-9_per_cm_per_sr": 140, "lines": [{"frequency_cm-1": 57, "symmetry": "B3", "area_percent_of_strongest": 12, "kinetic_energy_and_motion": "Ba 86%"}, {"frequency_cm-1": 60, "symmetry": "B1", "area_percent_of_strongest": 12, "kinetic_energy_and_motion": "Ba 83%"}, {"frequency_cm-1": 60, "symmetry": "B1", "area_percent_of_strongest": 2, "kinetic_energy_and_motion": "Ba 83%"}, {"frequency_cm-1": 61, "symmetry": "B2", "area_percent_of_strongest": 5, "kinetic_energy_and_motion": "Ba 90%"}, {"frequency_cm-1": 69, "symmetry": "B3", "area_percent_of_strongest": 30, "kinetic_energy_and_motion": "Ba 85%"}, {"frequency_cm-1": 70, "symmetry": "B1", "area_percent_of_strongest": 3, "kinetic_energy_and_motion": "Ba 85%"}, {"frequency_cm-1": 70, "symmetry": "B2", "area_percent_of_strongest": 2, "kinetic_energy_and_motion": "Ba 79%"}, {"frequency_cm-1": 72, "symmetry": "A", "area_percent_of_strongest": 8, "kinetic_energy_and_motion": "Ba 96%"}, {"frequency_cm-1": 74, "symmetry": "B1", "area_percent_of_strongest": 4, "kinetic_energy_and_motion": "Ba 95%"}, {"frequency_cm-1": 74, "symmetry": "B1", "area_percent_of_strongest": "<1", "kinetic_energy_and_motion": "Ba 93%"}, {"frequency_cm-1": 78, "symmetry": "A", "area_percent_of_strongest": 17, "kinetic_energy_and_motion": "Ba 93%"}, {"frequency_cm-1": 81, "symmetry": "B3", "area_percent_of_strongest": "<1", "kinetic_energy_and_motion": "Ba 90%"}, {"frequency_cm-1": 85, "symmetry": "B2", "area_percent_of_strongest": 3, "kinetic_energy_and_motion": "Ba 85%"}, {"frequency_cm-1": 86, "symmetry": "B3", "area_percent_of_strongest": "<1", "kinetic_energy_and_motion": "Ba 88%"}, {"frequency_cm-1": 89, "symmetry": "A", "area_percent_of_strongest": 18, "kinetic_energy_and_motion": "Ba 79%"}, {"frequency_cm-1": 98, "symmetry": "A", "area_percent_of_strongest": 5, "kinetic_energy_and_motion": "Ba 89%"}, {"frequency_cm-1": 99, "symmetry": "B2", "area_percent_of_strongest": 1, "kinetic_energy_and_motion": "Ba 88%"}, {"frequency_cm-1": 103, "symmetry": "B1", "area_percent_of_strongest": "<1", "kinetic_energy_and_motion": "Ba 92%"}, {"frequency_cm-1": 106, "symmetry": "B3", "area_percent_of_strongest": 3, "kinetic_energy_and_motion": "Ba 78%"}, {"frequency_cm-1": 106, "symmetry": "B2", "area_percent_of_strongest": 12, "kinetic_energy_and_motion": "Ba 91%"}, {"frequency_cm-1": 116, "symmetry": "B3", "area_percent_of_strongest": "<1", "kinetic_energy_and_motion": "Ba 93%"}, {"frequency_cm-1": 119, "symmetry": "A", "area_percent_of_strongest": 16, "kinetic_energy_and_motion": "Ba 70%, Cl 19%"}, {"frequency_cm-1": 123, "symmetry": "B1", "area_percent_of_strongest": "<1", "kinetic_energy_and_motion": "Ba 80%"}, {"frequency_cm-1": 127, "symmetry": "B2", "area_percent_of_strongest": 1, "kinetic_energy_and_motion": "Ba 64%, O 35%"}, {"frequency_cm-1": 134, "symmetry": "B3", "area_percent_of_strongest": 5, "kinetic_energy_and_motion": "O 54%, Ba 39%"}, {"frequency_cm-1": 136, "symmetry": "A", "area_percent_of_strongest": 5, "kinetic_energy_and_motion": "Cl 40%, Ba 37%, O 20%"}, {"frequency_cm-1": 137, "symmetry": "B1", "area_percent_of_strongest": 1, "kinetic_energy_and_motion": "Cl 47%, Ba 26%, O 26%"}, {"frequency_cm-1": 137, "symmetry": "B2", "area_percent_of_strongest": 1, "kinetic_energy_and_motion": "Ba 46%, O 42%"}, {"frequency_cm-1": 140, "symmetry": "B3", "area_percent_of_strongest": 6, "kinetic_energy_and_motion": "Cl 62%, Ba 21%, O 16%"}, {"frequency_cm-1": 141, "symmetry": "B1", "area_percent_of_strongest": 5, "kinetic_energy_and_motion": "Ba 62%, O 26%"}, {"frequency_cm-1": 142, "symmetry": "B2", "area_percent_of_strongest": 9, "kinetic_energy_and_motion": "Cl 60%, Ba 26%"}, {"frequency_cm-1": 143, "symmetry": "A", "area_percent_of_strongest": 3, "kinetic_energy_and_motion": "Ba 76%, Cl 17%"}, {"frequency_cm-1": 144, "symmetry": "B1", "area_percent_of_strongest": "<1", "kinetic_energy_and_motion": "O 60%, Cl 17%, Ba 15%"}, {"frequency_cm-1": 149, "symmetry": "B3", "area_percent_of_strongest": 29, "kinetic_energy_and_motion": "O 49%, Ba 46%"}, {"frequency_cm-1": 150, "symmetry": "B1", "area_percent_of_strongest": 11, "kinetic_energy_and_motion": "O 49%, Ba 28%, Cl 15%"}, {"frequency_cm-1": 153, "symmetry": "B2", "area_percent_of_strongest": 93, "kinetic_energy_and_motion": "O 94%; turns BO₃ groups"}, {"frequency_cm-1": 158, "symmetry": "A", "area_percent_of_strongest": 33, "kinetic_energy_and_motion": "O 69%, Ba 16%"}, {"frequency_cm-1": 163, "symmetry": "B1", "area_percent_of_strongest": 5, "kinetic_energy_and_motion": "O 73%; shifts BO₃ groups"}, {"frequency_cm-1": 168, "symmetry": "A", "area_percent_of_strongest": 10, "kinetic_energy_and_motion": "O 82%; turns BO₃ groups"}, {"frequency_cm-1": 170, "symmetry": "B3", "area_percent_of_strongest": 18, "kinetic_energy_and_motion": "O 73%, Ba 15%"}, {"frequency_cm-1": 175, "symmetry": "B3", "area_percent_of_strongest": 2, "kinetic_energy_and_motion": "O 71%; shifts BO₃ groups"}, {"frequency_cm-1": 177, "symmetry": "B2", "area_percent_of_strongest": 3, "kinetic_energy_and_motion": "O 73%; shifts BO₃ groups"}, {"frequency_cm-1": 178, "symmetry": "B1", "area_percent_of_strongest": 7, "kinetic_energy_and_motion": "O 72%, Ba 20%"}, {"frequency_cm-1": 185, "symmetry": "B3", "area_percent_of_strongest": 4, "kinetic_energy_and_motion": "O 60%, Ba 24%"}, {"frequency_cm-1": 187, "symmetry": "B1", "area_percent_of_strongest": 5, "kinetic_energy_and_motion": "O 83%; turns BO₃ groups"}, {"frequency_cm-1": 189, "symmetry": "B2", "area_percent_of_strongest": 5, "kinetic_energy_and_motion": "O 88%; turns BO₃ groups"}, {"frequency_cm-1": 190, "symmetry": "A", "area_percent_of_strongest": 22, "kinetic_energy_and_motion": "O 85%"}, {"frequency_cm-1": 194, "symmetry": "B2", "area_percent_of_strongest": 22, "kinetic_energy_and_motion": "O 84%; turns BO₃ groups"}, {"frequency_cm-1": 194, "symmetry": "B1", "area_percent_of_strongest": 3, "kinetic_energy_and_motion": "O 68%, Cl 18%"}, {"frequency_cm-1": 198, "symmetry": "B2", "area_percent_of_strongest": 13, "kinetic_energy_and_motion": "O 86%"}, {"frequency_cm-1": 203, "symmetry": "B3", "area_percent_of_strongest": 3, "kinetic_energy_and_motion": "O 84%; turns BO₃ groups"}, {"frequency_cm-1": 203, "symmetry": "B1", "area_percent_of_strongest": 9, "kinetic_energy_and_motion": "O 69%, Cl 16%"}, {"frequency_cm-1": 204, "symmetry": "A", "area_percent_of_strongest": 20, "kinetic_energy_and_motion": "O 85%; shifts BO₃ groups"}, {"frequency_cm-1": 207, "symmetry": "A", "area_percent_of_strongest": 12, "kinetic_energy_and_motion": "O 85%"}, {"frequency_cm-1": 209, "symmetry": "B1", "area_percent_of_strongest": 5, "kinetic_energy_and_motion": "O 61%, Cl 30%"}, {"frequency_cm-1": 210, "symmetry": "B3", "area_percent_of_strongest": 11, "kinetic_energy_and_motion": "Cl 44%, O 35%, Ba 17%"}, {"frequency_cm-1": 217, "symmetry": "B1", "area_percent_of_strongest": 3, "kinetic_energy_and_motion": "O 80%; turns BO₃ groups"}, {"frequency_cm-1": 218, "symmetry": "B3", "area_percent_of_strongest": 4, "kinetic_energy_and_motion": "O 64%, Cl 15%, Ba 15%"}, {"frequency_cm-1": 219, "symmetry": "B2", "area_percent_of_strongest": 4, "kinetic_energy_and_motion": "O 80%"}, {"frequency_cm-1": 222, "symmetry": "A", "area_percent_of_strongest": 5, "kinetic_energy_and_motion": "O 76%; shifts BO₃ groups"}, {"frequency_cm-1": 229, "symmetry": "B3", "area_percent_of_strongest": 6, "kinetic_energy_and_motion": "O 77%; shifts BO₃ groups"}, {"frequency_cm-1": 232, "symmetry": "B2", "area_percent_of_strongest": 2, "kinetic_energy_and_motion": "O 80%, B 18%; shifts BO₃ groups"}, {"frequency_cm-1": 235, "symmetry": "B1", "area_percent_of_strongest": 4, "kinetic_energy_and_motion": "O 82%"}, {"frequency_cm-1": 245, "symmetry": "A", "area_percent_of_strongest": 100, "kinetic_energy_and_motion": "O 89%; turns BO₃ groups"}, {"frequency_cm-1": 263, "symmetry": "B2", "area_percent_of_strongest": "<1", "kinetic_energy_and_motion": "O 84%; shifts BO₃ groups"}, {"frequency_cm-1": 265, "symmetry": "B1", "area_percent_of_strongest": 2, "kinetic_energy_and_motion": "O 83%"}, {"frequency_cm-1": 268, "symmetry": "A", "area_percent_of_strongest": 3, "kinetic_energy_and_motion": "O 97%; turns BO₃ groups"}, {"frequency_cm-1": 287, "symmetry": "B2", "area_percent_of_strongest": 3, "kinetic_energy_and_motion": "O 84%; shifts BO₃ groups"}, {"frequency_cm-1": 291, "symmetry": "B3", "area_percent_of_strongest": 3, "kinetic_energy_and_motion": "O 81%; turns BO₃ groups"}, {"frequency_cm-1": 567, "symmetry": "B1", "area_percent_of_strongest": "<1", "kinetic_energy_and_motion": "O 91%; bends BO₃ groups"}, {"frequency_cm-1": 567, "symmetry": "A", "area_percent_of_strongest": 5, "kinetic_energy_and_motion": "O 91%; bends BO₃ groups"}, {"frequency_cm-1": 571, "symmetry": "B1", "area_percent_of_strongest": 5, "kinetic_energy_and_motion": "O 91%; bends BO₃ groups"}, {"frequency_cm-1": 573, "symmetry": "B3", "area_percent_of_strongest": "<1", "kinetic_energy_and_motion": "O 90%; bends BO₃ groups"}, {"frequency_cm-1": 574, "symmetry": "B2", "area_percent_of_strongest": "<1", "kinetic_energy_and_motion": "O 91%; bends BO₃ groups"}, {"frequency_cm-1": 580, "symmetry": "B2", "area_percent_of_strongest": "<1", "kinetic_energy_and_motion": "O 93%; bends BO₃ groups"}, {"frequency_cm-1": 580, "symmetry": "B3", "area_percent_of_strongest": "<1", "kinetic_energy_and_motion": "O 92%; bends BO₃ groups"}, {"frequency_cm-1": 581, "symmetry": "B1", "area_percent_of_strongest": 5, "kinetic_energy_and_motion": "O 93%; bends BO₃ groups"}, {"frequency_cm-1": 582, "symmetry": "B3", "area_percent_of_strongest": "<1", "kinetic_energy_and_motion": "O 92%; bends BO₃ groups"}, {"frequency_cm-1": 583, "symmetry": "B2", "area_percent_of_strongest": "<1", "kinetic_energy_and_motion": "O 94%; bends BO₃ groups"}, {"frequency_cm-1": 587, "symmetry": "A", "area_percent_of_strongest": 3, "kinetic_energy_and_motion": "O 92%; bends BO₃ groups"}, {"frequency_cm-1": 590, "symmetry": "A", "area_percent_of_strongest": "<1", "kinetic_energy_and_motion": "O 90%; bends BO₃ groups"}, {"frequency_cm-1": 751, "symmetry": "B1", "area_percent_of_strongest": 2, "kinetic_energy_and_motion": "B 80%, O 20%; bends BO₃ groups"}, {"frequency_cm-1": 751, "symmetry": "A", "area_percent_of_strongest": "<1", "kinetic_energy_and_motion": "B 80%, O 20%; bends BO₃ groups"}, {"frequency_cm-1": 757, "symmetry": "B3", "area_percent_of_strongest": "<1", "kinetic_energy_and_motion": "B 79%, O 21%; bends BO₃ groups"}, {"frequency_cm-1": 759, "symmetry": "B2", "area_percent_of_strongest": "<1", "kinetic_energy_and_motion": "B 79%, O 21%; bends BO₃ groups"}, {"frequency_cm-1": 778, "symmetry": "B1", "area_percent_of_strongest": "<1", "kinetic_energy_and_motion": "B 83%, O 17%; bends BO₃ groups"}, {"frequency_cm-1": 780, "symmetry": "B2", "area_percent_of_strongest": "<1", "kinetic_energy_and_motion": "B 83%, O 17%; bends BO₃ groups"}, {"frequency_cm-1": 902, "symmetry": "B3", "area_percent_of_strongest": "<1", "kinetic_energy_and_motion": "O 99%; stretches B–O symmetrically"}, {"frequency_cm-1": 903, "symmetry": "B3", "area_percent_of_strongest": "<1", "kinetic_energy_and_motion": "O 100%; stretches B–O symmetrically"}, {"frequency_cm-1": 904, "symmetry": "B1", "area_percent_of_strongest": 1, "kinetic_energy_and_motion": "O 99%; stretches B–O symmetrically"}, {"frequency_cm-1": 904, "symmetry": "A", "area_percent_of_strongest": 70, "kinetic_energy_and_motion": "O 100%; stretches B–O symmetrically"}, {"frequency_cm-1": 905, "symmetry": "B2", "area_percent_of_strongest": "<1", "kinetic_energy_and_motion": "O 100%; stretches B–O symmetrically"}, {"frequency_cm-1": 908, "symmetry": "A", "area_percent_of_strongest": "<1", "kinetic_energy_and_motion": "O 100%; stretches B–O symmetrically"}, {"frequency_cm-1": 1178, "symmetry": "A", "area_percent_of_strongest": 5, "kinetic_energy_and_motion": "B 74%, O 26%; stretches B–O antisymmetrically"}, {"frequency_cm-1": 1180, "symmetry": "B3", "area_percent_of_strongest": "<1", "kinetic_energy_and_motion": "B 75%, O 25%; stretches B–O antisymmetrically"}, {"frequency_cm-1": 1187, "symmetry": "B1", "area_percent_of_strongest": "<1", "kinetic_energy_and_motion": "B 74%, O 26%; stretches B–O antisymmetrically"}, {"frequency_cm-1": 1196, "symmetry": "A", "area_percent_of_strongest": 4, "kinetic_energy_and_motion": "B 75%, O 25%; stretches B–O antisymmetrically"}, {"frequency_cm-1": 1217, "symmetry": "B3", "area_percent_of_strongest": "<1", "kinetic_energy_and_motion": "B 74%, O 26%; stretches B–O antisymmetrically"}, {"frequency_cm-1": 1230, "symmetry": "B1", "area_percent_of_strongest": "<1", "kinetic_energy_and_motion": "B 76%, O 24%; stretches B–O antisymmetrically"}, {"frequency_cm-1": 1232, "symmetry": "B2", "area_percent_of_strongest": "<1", "kinetic_energy_and_motion": "B 73%, O 27%; stretches B–O antisymmetrically"}, {"frequency_cm-1": 1245, "symmetry": "B1", "area_percent_of_strongest": 1, "kinetic_energy_and_motion": "B 75%, O 25%; stretches B–O antisymmetrically"}, {"frequency_cm-1": 1245, "symmetry": "B3", "area_percent_of_strongest": "<1", "kinetic_energy_and_motion": "B 75%, O 25%; stretches B–O antisymmetrically"}, {"frequency_cm-1": 1249, "symmetry": "B2", "area_percent_of_strongest": "<1", "kinetic_energy_and_motion": "B 75%, O 25%; stretches B–O antisymmetrically"}, {"frequency_cm-1": 1259, "symmetry": "A", "area_percent_of_strongest": 8, "kinetic_energy_and_motion": "B 74%, O 26%; stretches B–O antisymmetrically"}, {"frequency_cm-1": 1270, "symmetry": "B2", "area_percent_of_strongest": "<1", "kinetic_energy_and_motion": "B 74%, O 26%; stretches B–O antisymmetrically"}], "optical_modes_by_where_symmetry_allows_them": {"Raman": "24A", "Raman and infrared": "29B1 + 26B2 + 26B3"}, "mean_electronic_permittivity": 3.09}, "ground_state": {"method": "r²SCAN", "program": "dft", "energy_above_hull_meV_per_atom": 0, "magnetic_order": "none"}, "notes_on_the_results": {"notes": ["The line at 153 cm⁻¹ is 93% as strong as the strongest, so a small error could make them change places.", "In the vibration at 245 cm⁻¹, with the largest move of an atom taken as 0.1 Å, the first-order changes of length include −0.04 to +0.10 Å for Ba–O (2.58 to 2.99 Å long, and changing most at 2.58).", "For the three strongest lines, the sites with at least 15% of the kinetic energy are: O2 (76%) in the A line at 245 cm⁻¹; O4 (68%) and O3 (18%) in the B2 line at 153 cm⁻¹; O5 (26%), O4 (21%), O3 (20%) and O2 (19%) in the A line at 904 cm⁻¹. An element's sites are numbered in the structure's order.", "Polar modes are given at their transverse frequencies, with only the Raman area that is scattered within about 15 cm⁻¹ of those. Their longitudinal and oblique waves scatter at other frequencies, up to 1317 cm⁻¹, and are left out of the lines, the total and the shares."]}, "run_times": {"this_property": ["r²SCAN DFPT Γ-point phonons, permittivity and Born charges with their ground state (36 atoms, 3×3×3 k-mesh, further k-points of its own for the field's response): 1.9 min on 16 vCPUs (AMD EPYC).", "r²SCAN DFPT Raman tensors and χ⁽²⁾ with their ground state (36 atoms, 2×2×2 k-mesh, 3×3×3 k-mesh for the density and further k-points of its own for the field's response): 5.0 min on 16 vCPUs (Intel Xeon).", "Together these used 1.9 vCPU-hours."]}}